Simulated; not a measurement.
{"material": "PtSTe on phosphorene", "family": "stacked monolayers of unlike semiconductors", "design": {"first": "phosphorene", "second": "PtSTe"}, "what": "The band offsets of one monolayer on another. The barrier for an electron is the second sheet's conduction edge less the first's, and for a hole the first's valence edge less the second's. Where a sheet's two faces are of different elements, the one named last faces the other sheet. A polar sheet's free structure may be given either way up. No sheet's stability was tested. Structures are Cartesian, in Å.", "method": "The programs are VASP 6.6.1 (our patched build r9) and our DFT code, both without spin polarisation. Each free sheet is relaxed in r²SCAN+rVV10 in VASP, within its structure type, after a rough relaxation in PBEsol. Its band edges against the vacuum are from HSE06 in VASP, plus a shift by spin–orbit coupling. Its r²SCAN edges, which are given for comparison, are also VASP's, without the coupling. For phosphorene, the spin–orbit shift is from r²SCAN in VASP. For PtSTe, the spin–orbit shift is from r²SCAN in VASP. The rise in the vacuum level across PtSTe is from HSE06 in VASP, without the coupling. A slightly strained common cell gives the spacing, the binding and the dipole that joining makes, which is added to the offsets. The stack is relaxed in r²SCAN+rVV10 in VASP, with no dipole correction, and then in our DFT code, with a dipole correction, to forces of 0.03 eV/Å. Its binding and dipole are from single points in r²SCAN+rVV10 in our DFT code, with a dipole correction and without spin–orbit coupling. The common cell stands for a twisted or incommensurate stack, on which the spacing and binding depend. The sheets' mixing of states and screening of each other are left out, as are excitons, and an alloy is one ordered cell. The check against measurements used only VASP, with spin–orbit shifts from r²SCAN, so the steps in our DFT code are untested against measurement.", "check_against_measurements": {"summary": "No barrier for electrons was scored against a measurement in this family. Five between dichalcogenides of Mo, W or Pt were missed by 0.07 eV on average (Baranowski 2017, Li 2021, Catanzaro 2023, Zhao 2024, Zhang 2025). The one that was found for another sheet, from MoS₂ into BN, is converted from two measurements for holes that disagree (Xing 2020, Huberich 2026), and the calculation is 1.3 eV under their mean. The barrier for holes failed its check, mostly through doubtful measurements that it missed by up to 2.8 eV, as from WSe₂ into SnS₂ (Zribi 2019). It was 0.4 to 0.5 eV too small into BN from three dichalcogenides (Ulstrup 2019, Sushko 2020, Magorrian 2022), and 0.4 too large from MoSe₂ into PbI₂ (Xiao 2020). From WS₂ into GaS it is 0.97 eV, against 0.58 for stoichiometric GaS and 0.92 for a sulphur-poor film (Lu 2021). The least change below is a guess from those misses. No binding energy was checked.", "properties": {"barrier for electrons": {"bar": "unchecked", "least_change_taken_as_resolved": "0.6 eV"}}, "failed": {"barrier for holes": "an error in a change of 1.12 eV, against a bar of 0.35 and 1.07 for predicting no change, mostly through three doubtful measurements among nine"}}, "caution": "Some of these results are doubtful; see the notes after them.", "first": {"name": "phosphorene", "formula": "P", "structure_type": "puckered, like black phosphorus", "edges_against_the_facing_vacuum_eV": {"r2SCAN": {"valence": -5.189, "conduction": -4.121}, "HSE06": {"valence": -5.442, "conduction": -3.887}, "HSE06_with_spin_orbit_shift": {"valence": -5.441, "conduction": -3.887}}, "edges_in_this_cell's_zone": ["0.09 Å⁻¹ from Γ", "Γ"], "gap_eV": 1.554, "least_direct_gap_eV": 1.555, "vacuum_rise_from_far_to_facing_side_eV": 0.0, "before_relaxing": {"symbols": ["P", "P", "P", "P"], "cell": [[3.2956, 0.0, 0.0], [0.0, 4.5368, 0.0], [0.0, 0.0, 16.0972]], "positions": [[0.0, 0.362944, 9.0972], [1.6478, 1.905456, 9.0972], [1.6478, 2.631344, 7.0], [0.0, -0.362944, 7.0]]}, "relaxed": {"symbols": ["P", "P", "P", "P"], "cell": [[3.280529, 0.0, 0.0], [0.0, 4.582374, 0.0], [0.0, 0.0, 16.082284]], "positions": [[0.0, 0.414175, 9.082284], [1.640265, 1.877012, 9.082284], [1.640265, 2.705361, 7.0], [0.0, 4.168199, 7.0]]}}, "second": {"name": "PtSTe", "formula": "PtTeS", "structure_type": "octahedra, like CdI₂", "edges_against_the_facing_vacuum_eV": {"r2SCAN": {"valence": -4.989, "conduction": -3.911}, "HSE06": {"valence": -5.158, "conduction": -3.717}, "HSE06_with_spin_orbit_shift": {"valence": -4.976, "conduction": -3.746}}, "edges_in_this_cell's_zone": ["Γ", "K"], "gap_eV": 1.23, "least_direct_gap_eV": 1.786, "vacuum_rise_from_far_to_facing_side_eV": -1.621, "before_relaxing": {"symbols": ["S", "Pt", "Te"], "cell": [[3.4463, 0.0, 0.0], [-1.72315, 2.984583, 0.0], [0.0, 0.0, 17.243592]], "positions": [[-0.0, 1.989722, 7.0], [0.0, 0.0, 8.359818], [1.72315, 0.994861, 10.243592]]}, "relaxed": {"symbols": ["S", "Pt", "Te"], "cell": [[3.755893, 0.0, 0.0], [-1.877947, 3.252699, 0.0], [0.0, 0.0, 16.6527]], "positions": [[-0.0, 2.168466, 7.0], [-0.0, 0.0, 8.208981], [1.877947, 1.084233, 9.6527]]}}, "alignment": "type I, with both carriers lowest in PtSTe", "barriers_from_first_into_second_eV": {"electron": -0.027, "hole": -0.297}, "stack": {"principal_strains": [[0.0005, -0.0128], [0.0133, -0.0005]], "spacing_A": 3.528, "rigid_binding_meV_per_A2": 18.93, "rise_of_second_sheet_by_the_dipole_eV": -0.168, "before_relaxing": {"symbols": ["P", "P", "P", "P", "P", "P", "P", "P", "P", "P", "P", "P", "P", "P", "P", "P", "P", "P", "P", "P", "P", "P", "P", "P", "P", "P", "P", "P", "P", "P", "P", "P", "P", "P", "P", "P", "P", "P", "P", "P", "S", "Pt", "Te", "S", "Pt", "Te", "S", "Pt", "Te", "S", "Pt", "Te", "S", "Pt", "Te", "S", "Pt", "Te", "S", "Pt", "Te", "S", "Pt", "Te", "S", "Pt", "Te", "S", "Pt", "Te", "S", "Pt", "Te", "S", "Pt", "Te"], "cell": [[11.269443, 0.0, 0.0], [3.834212, 13.175227, 0.0], [0.0, 0.0, 22.235984]], "positions": [[13.547991, 10.302015, 9.082284], [2.525877, 8.143303, 9.082284], [3.20212, 7.66697, 7.0], [5.343238, 8.143303, 7.0], [7.913269, 10.302015, 9.082284], [8.160599, 8.143303, 9.082284], [8.836842, 7.66697, 7.0], [10.97796, 8.143303, 7.0], [11.654204, 7.666969, 9.082284], [11.901534, 5.508257, 9.082284], [12.577777, 5.031924, 7.0], [3.449451, 5.508258, 7.0], [6.019482, 7.666969, 9.082284], [6.266812, 5.508257, 9.082284], [6.943055, 5.031924, 7.0], [9.084173, 5.508258, 7.0], [9.760417, 5.031924, 9.082284], [10.007747, 2.873212, 9.082284], [10.68399, 2.396879, 7.0], [1.555665, 2.873212, 7.0], [4.125696, 5.031924, 9.082284], [4.373025, 2.873212, 9.082284], [5.049269, 2.396879, 7.0], [7.190386, 2.873212, 7.0], [7.866631, 2.396879, 9.082284], [8.11396, 0.238167, 9.082284], [12.624415, 12.93706, 7.0], [10.931321, 0.238167, 7.0], [2.231909, 2.396879, 9.082284], [2.479239, 0.238167, 9.082284], [6.989694, 12.93706, 7.0], [5.2966, 0.238167, 7.0], [9.807056, 12.93706, 9.082284], [10.054385, 10.778348, 9.082284], [10.730629, 10.302015, 7.0], [12.871747, 10.778349, 7.0], [4.172334, 12.93706, 9.082284], [4.419664, 10.778348, 9.082284], [5.095907, 10.302015, 7.0], [7.237025, 10.778349, 7.0], [7.874783, 8.953485, 15.235984], [6.00302, 10.05142, 14.027003], [5.990064, 7.855549, 12.583284], [11.631264, 8.953485, 15.235984], [9.759501, 10.05142, 14.027003], [9.746545, 7.855549, 12.583284], [4.118302, 8.953485, 15.235984], [13.515982, 10.05142, 14.027003], [13.503027, 7.855549, 12.583284], [5.977109, 5.659678, 15.235984], [4.105347, 6.757614, 14.027003], [4.092391, 4.561742, 12.583284], [9.733591, 5.659678, 15.235984], [7.861828, 6.757614, 14.027003], [7.848872, 4.561742, 12.583284], [2.220628, 5.659678, 15.235984], [11.618309, 6.757614, 14.027003], [11.605353, 4.561742, 12.583284], [4.079436, 2.365871, 15.235984], [2.207673, 3.463807, 14.027003], [2.194718, 1.267935, 12.583284], [7.835917, 2.365871, 15.235984], [5.964154, 3.463807, 14.027003], [5.951199, 1.267935, 12.583284], [11.592398, 2.365871, 15.235984], [9.720636, 3.463807, 14.027003], [9.70768, 1.267935, 12.583284], [6.015975, 12.247291, 15.235984], [0.31, 0.17, 14.027003], [4.131257, 11.149355, 12.583284], [9.772456, 12.247291, 15.235984], [4.066481, 0.17, 14.027003], [7.887738, 11.149355, 12.583284], [13.528937, 12.247291, 15.235984], [7.822962, 0.17, 14.027003], [11.644219, 11.149355, 12.583284]]}, "relaxed": {"symbols": ["P", "P", "P", "P", "P", "P", "P", "P", "P", "P", "P", "P", "P", "P", "P", "P", "P", "P", "P", "P", "P", "P", "P", "P", "P", "P", "P", "P", "P", "P", "P", "P", "P", "P", "P", "P", "P", "P", "P", "P", "S", "Pt", "Te", "S", "Pt", "Te", "S", "Pt", "Te", "S", "Pt", "Te", "S", "Pt", "Te", "S", "Pt", "Te", "S", "Pt", "Te", "S", "Pt", "Te", "S", "Pt", "Te", "S", "Pt", "Te", "S", "Pt", "Te", "S", "Pt", "Te"], "cell": [[11.269443, 0.0, 0.0], [3.834212, 13.175227, 0.0], [0.0, 0.0, 22.375476]], "positions": [[13.413799, 10.352097, 9.141068], [2.405321, 8.178873, 9.065308], [3.035508, 7.727875, 6.952517], [5.187885, 8.196367, 6.965924], [7.695446, 10.395525, 9.124064], [7.952997, 8.217625, 9.16183], [8.656699, 7.741018, 7.076457], [10.798725, 8.216713, 7.059695], [11.520131, 7.751739, 9.139034], [11.768571, 5.573796, 9.141859], [12.406532, 5.094802, 7.035273], [3.289652, 5.543929, 7.017807], [5.794593, 7.78122, 9.099549], [6.065916, 5.602923, 9.193469], [6.775797, 5.101162, 7.115161], [8.919265, 5.565759, 7.103417], [9.610256, 5.134195, 9.204228], [9.853696, 2.94517, 9.236152], [10.497975, 2.481745, 7.124869], [1.379394, 2.916885, 7.089808], [3.912282, 5.136746, 9.151199], [4.196456, 2.950053, 9.211749], [4.886126, 2.479342, 7.117776], [7.033565, 2.928766, 7.140158], [7.693278, 2.483425, 9.251177], [7.935698, 0.289661, 9.2475], [12.429993, 13.034823, 7.13401], [10.742352, 0.307288, 7.111266], [2.046486, 2.466214, 9.197221], [2.331821, 0.278014, 9.162793], [6.824095, 13.028842, 7.047703], [5.140274, 0.305157, 7.095457], [9.608273, 13.011951, 9.209402], [9.856679, 10.826056, 9.191547], [10.540022, 10.393664, 7.088383], [12.683691, 10.860524, 7.076477], [4.017638, 12.97877, 9.18636], [4.29405, 10.799912, 9.0857], [4.928841, 10.382965, 6.964313], [7.08108, 10.848382, 7.002512], [8.069414, 8.868502, 15.315568], [6.19741, 9.97439, 14.119331], [6.182185, 7.784194, 12.701233], [11.825569, 8.86509, 15.309902], [9.953851, 9.969285, 14.11642], [9.928637, 7.782358, 12.68209], [4.311557, 8.87404, 15.314921], [13.703277, 9.972734, 14.1135], [13.685994, 7.78238, 12.690874], [6.170972, 5.5799, 15.326086], [4.296917, 6.680999, 14.125754], [4.283913, 4.489689, 12.714676], [9.928766, 5.573771, 15.319638], [8.057556, 6.675659, 14.122883], [8.032921, 4.486835, 12.697205], [2.411468, 5.583333, 15.323178], [11.804833, 6.675274, 14.114833], [11.78715, 4.481144, 12.69559], [4.273242, 2.281582, 15.33385], [2.397501, 3.387298, 14.136671], [2.38408, 1.205919, 12.714295], [8.032167, 2.276506, 15.330064], [6.161059, 3.383258, 14.137274], [6.140506, 1.204029, 12.705007], [11.78303, 2.283154, 15.328606], [9.908535, 3.38007, 14.126658], [9.889396, 1.196813, 12.693219], [6.209961, 12.1602, 15.323205], [0.498623, 0.093289, 14.128996], [4.316299, 11.089451, 12.698129], [9.968771, 12.155487, 15.322999], [4.263252, 0.091473, 14.132872], [8.080912, 11.088313, 12.698977], [13.721636, 12.15788, 15.318065], [8.014366, 0.08725, 14.125574], [11.826272, 11.084261, 12.681913]]}}, "notes_on_the_results": {"warnings": ["One barrier is too near zero for this method to settle the type of alignment."]}, "run_times": ["relaxation in r²SCAN+rVV10, in our DFT code (76 atoms): 66 s on 16 vCPUs (AMD EPYC).", "single point in r²SCAN+rVV10, in our DFT code (76 atoms): 68 s on 16 vCPUs (Intel Xeon).", "single point in r²SCAN+rVV10, in our DFT code, 2 runs (36 to 40 atoms): 23 to 76 s each on 8 vCPUs (AMD EPYC, Intel Xeon)."]}